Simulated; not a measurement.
{"formula": "CdGeAs2", "space_group": "I-42d", "property": "relaxed structure and ground state", "method": {"name": "vdW-DF3-opt2", "program": "VASP 6.6.1", "in_general": "The crystal is relaxed with density functional theory in VASP, a plane-wave PAW code, using vdW-DF3-opt2, a nonlocal van der Waals functional, with spin. DFT starts from a learned potential's guess (PET-MAD or PET-OMat) where that lies near the starting structure, and from the starting structure too where the guess goes far. A few collinear magnetic orders are tried wherever a moment survives, and the relaxation keeps the starting symmetry unless such an order lowers it. All this is at 0 K, for perfectly ordered crystals, without zero-point energy, spin–orbit coupling or a Hubbard U. VASP gives the energies, forces and stresses, and our own optimiser moves the atoms and the cell, with the stress corrected for the finite cutoff."}, "structure": {"cell": {"a": 6.002, "c": 11.37}, "sites": [["Cd", "4a", 0, 0, 0], ["Ge", "4b", 0, 0, 0.5], ["As", "8d", 0.2756, 0.25, 0.125]], "relaxed_in": "vdW-DF3-opt2", "starting_structure": "a calculated one from the Materials Project", "before_relaxation": {"space_group": "I-42d", "cell": {"a": 5.978, "c": 11.329}, "sites": [["Cd", "4a", 0, 0, 0], ["Ge", "4b", 0, 0, 0.5], ["As", "8d", 0.2788, 0.25, 0.125]]}}, "values": {"volume_Å3_per_atom": 25.6, "density_g_per_cm3": 5.43, "formation_energy_eV_per_atom": -0.063, "band_gap_eV": 0.0, "magnetic_order": "none"}, "notes_on_the_results": {"notes": ["Relaxed CdGeAs₂: space group I-42d, 8 atoms in the primitive cell, 25.60 Å³ per atom, 5.43 g/cm³", "Neighbours: Cd has 4 As at 2.65 Å [CdAs₄ tetrahedron, angles 107 to 115°]. Ge has 4 As at 2.47 Å [GeAs₄ tetrahedron]. As has 2 Ge at 2.47 Å and 2 Cd at 2.65 Å.", "Formation energy: −0.063 eV per atom, from hcp Cd (space group P6_3/mmc), Ge (space group Fd-3m) and grey As (space group R-3m).", "Magnetism: no moments survive from a start with parallel spins.", "Band gap (vdW-DF3-opt2): none, or under 0.05 eV, as the valence and conduction bands touch or nearly do. They are at most 0.02 eV apart, and the search goes no further. The density of states at the Fermi level, averaged over about 0.1 eV, is under 0.02 per eV per atom."]}, "run_times": {"this_calculation": ["VASP, vdW-DF3-opt2 single point, 3 runs (8 atoms): from 37 s (3×3×3 k-mesh, spin-polarised, light settings) to 63 s (5×5×5 k-mesh) on 16 vCPUs (AMD EPYC), summing to 2.5 min.", "The learned potential PET-OMat, finite-difference Hessian to precondition DFT's relaxation (8 atoms): 12 s on 4 vCPUs (AMD EPYC).", "VASP, vdW-DF3-opt2 relaxation (8 atoms, 75 k-points, 3 steps): 1.8 min on 16 vCPUs (AMD EPYC).", "VASP, vdW-DF3-opt2 single point with band energies (8 atoms, 5×5×5 k-mesh, bands at 308 k-points): 4.2 min on 16 vCPUs (AMD EPYC).", "Together these used 2.3 vCPU-hours."]}}